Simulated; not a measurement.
{"formula": "YSnS", "space_group": "P4/nmm", "property": "electric field gradients and quadrupole couplings", "method": {"name": "r²SCAN", "program": "dft", "known_error": "In our tests on 74 crystals, 83 quadrupole couplings of various elements lay typically 10% from the measured ones, and within 25% four times in five, though small ones can be far off."}, "notes": ["The gradients are for atoms at rest. Vzz is the tensor's principal value of largest size. A coupling is the size of eQVzz/h, for the isotope's tabulated quadrupole moment Q (Stone, IAEA, INDC(NDS)-0833, 2021).", "Spin–orbit coupling is left out, which can move the gradients at and beside Sn. In our tests it moved some heavy elements' by next to nothing, and Bi's in Bi₂Se₃ by over half."], "caution": "Some of these results are doubtful; see the notes after them.", "values": {"sites": {"Y": {"Vzz_1e21_V_per_m2": -1.81, "asymmetry": 0.0}, "Sn": {"Vzz_1e21_V_per_m2": -15.8, "asymmetry": 0.0}, "S": {"Vzz_1e21_V_per_m2": -3.92, "asymmetry": 0.0, "Vzz_axis": "along c (towards a neighbouring Y)", "isotope": "33S", "quadrupole_coupling_size_MHz": 6.58, "highest_NQR_line_MHz": 3.29}}}, "structure": {"origin_choice": 2, "cell": {"a": 3.988, "c": 8.982}, "sites": [["Y", "2c", 0.25, 0.25, 0.3136], ["Sn", "2a", 0.75, 0.25, 0], ["S", "2c", 0.25, 0.25, 0.6222]], "relaxed_in": "r²SCAN", "starting_structure": "a calculated one from the Alexandria database"}, "ground_state": {"method": "r²SCAN", "program": "dft", "energy_above_hull_meV_per_atom": 79, "magnetic_order": "none"}, "notes_on_the_results": {"notes": ["By Löwdin's projections, S's p orbital along the axis of Vzz holds 1.64 electrons, and the two across it 1.58 each on average. These counts move charge from anions to cations, so they compare only between sites with like neighbours, and to about 0.03 electron. In our tests an imbalance of under 0.2 electron followed the gradient poorly.", "At Y and Sn, a coarser mesh of k-points may change the gradient by up to a quarter, or by 0.04 × 10²¹ V/m² where it is small."]}, "run_times": {"this_property": ["r²SCAN single point with electric field gradients (6 atoms, 2,700 k-points): 7 s on 16 vCPUs (Intel Xeon).", "r²SCAN single point with electric field gradients (6 atoms, 1,210 k-points): 28 s on 4 vCPUs (Intel Xeon).", "r²SCAN single point (6 atoms, 600 k-points): 21 s on 4 vCPUs (Intel Xeon).", "Together these used 5.1 vCPU-minutes."]}}